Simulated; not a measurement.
{"formula": "ScPdGe", "space_group": "P-62m", "property": "vacancy", "of": {"defect": "Ge vacancy", "site": ["Ge", "1a", 0, 0, 0], "charge": 0}, "method": {"name": "r²SCAN supercell, relaxed in a fixed cell", "program": "dft", "known_error": "In 25 pure metals the vacancy's energy was 0.3 eV from the measured one on average and up to 1.1 eV off; no alloy or metallic compound was checked, and of magnetic compounds only two oxides, whose O vacancies were 0.3 and 0.9 eV too high."}, "notes": ["It is in a supercell of 54 atoms that repeats every 10.4 Å.", "In the compound the chemical potential of Ge is at most its element's, and wherever it is lower, the vacancy costs less by as much.", "An element's sites are numbered in the order in which the structure lists them."], "caution": "The crystal's structure or ground state is in some doubt; see the notes after the results.", "values": {"formation_energy_with_its_atom_put_in_its_element_eV": 1.6, "the_same_with_no_atom_moved_eV": 1.99, "element_as": "Ge (space group Fd-3m)", "change_of_net_moment_muB": 0.0}, "structure": {"cell": {"a": 6.71, "c": 3.945}, "sites": [["Sc", "3f", 0.4231, 0, 0], ["Pd", "3g", 0.7515, 0, 0.5], ["Ge", "1a", 0, 0, 0], ["Ge", "2d", "1/3", "2/3", 0.5]], "relaxed_in": "r²SCAN", "starting_structure": "a calculated one from the Materials Project"}, "ground_state": {"method": "r²SCAN", "program": "dft", "energy_above_hull_meV_per_atom": 0, "magnetic_order": "none"}, "notes_on_the_results": {"notes": ["Of the sites that DFT relaxed, the cheapest is Ge1.", "Relaxing moves the nearest atoms: 6 Pd by 0.01 Å inwards; 3 Sc by 0.34 Å inwards.", "A learned potential (PET-OMat) gave DFT its first guesses, and found no other low minimum by pushing the atoms around this vacancy. From the undistorted crystal, DFT reached the same energy. Also relaxed: Ge2, 1.00 eV higher (its largest move is Ge's 0.08 Å). That comparison is only on the relaxation's coarser k-points.", "The remaining notes are on the crystal's structure and ground state.", "Learned potentials relaxed some other structures of this formula and put them higher, and DFT didn't calculate them, so one may still be lower."]}, "run_times": {"this_property": ["The learned potential PET-OMat, relaxations of a supercell with a vacancy (53 atoms, 2 defect positions): 36 s on 16 vCPUs (AMD EPYC).", "r²SCAN relaxation in a fixed cell, 4 runs (3×3×3 k-mesh): from 24 s (53 atoms, 5 steps) to 61 s (54 atoms, 4 steps) on 16 vCPUs (AMD EPYC), summing to 2.6 min.", "r²SCAN single point, 10 runs: from 24 s (53 atoms, 3×3×3 k-mesh) to 90 s (53 atoms, 175 k-points) on 16 vCPUs (AMD EPYC), summing to 8.3 min.", "r²SCAN single point (9 atoms, 162 k-points): 16 s on 4 vCPUs (AMD EPYC).", "Together these used 3.1 vCPU-hours.", "Its runs, timed or not, include those on the perfect crystal, but not any shared ones behind its element's energy."]}}